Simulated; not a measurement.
{"formula": "ZnSnAsP", "space_group": "I2_12_12_1", "property": "Seebeck coefficient against doping and temperature", "of": {"carriers": "electrons"}, "method": {"name": "Boltzmann equation at a constant relaxation time, on HSE06's bands with spin–orbit coupling, as our own script fitted them to its levels and r²SCAN's", "program": "The DFT code and BoltzTraP2 26.3.1", "known_error": "In our tests on 16 doped crystals with gaps under 1 eV in r²SCAN, it missed 66 measured coefficients by 20 μV/K in the median, and nine in ten by under 70."}, "notes": ["BoltzTraP2 interpolated the bands from 279 k-points that symmetry leaves distinct, and misses further points near the edges by about 1 meV.", "Each mass is that of one parabolic band with as many electrons and the same conductivity or Seebeck coefficient.", "The values without an axis are for grains of all orientations side by side.", "While one sign of carrier conducts, the coefficient depends on how the relaxation time changes with energy, and not on its length. The second set of values has scattering in proportion to the density of states, which in doped crystals missed measurements by more, nearly always falling short, and sometimes had the wrong sign.", "Doping only moves the Fermi level in the static crystal's bands, which is crude at 10²¹ per cm³. Phonon drag and polarons are left out, and whether the crystal can be so doped or so heated isn't calculated."], "caution": "Some of these results are doubtful; see the notes after them.", "structure": {"cell": {"a": 5.737, "b": 5.766, "c": 11.557}, "sites": [["Zn", "4c", 0, 0.25, 0.1164], ["Sn", "4c", 0, 0.25, 0.6236], ["As", "4a", 0.779, 0, 0.25], ["P", "4b", 0.25, 0.0169, 0]], "relaxed_in": "r²SCAN", "starting_structure": "a calculated one, made by putting other elements into a structure from the Materials Project or the Crystallography Open Database and relaxing it with the learned potential PET-OMat"}, "values": {"net_doping_per_cm3": [1e+18, 1e+19, 1e+20, 1e+21], "seebeck_coefficient_microvolt_per_K": {"300 K": [-179, -57, -73, null], "600 K": [-276, -128, -130, null], "900 K": [-385, -229, -182, null]}, "seebeck_coefficient_with_scattering_by_density_of_states_microvolt_per_K": {"300 K": [-128, -23, 46, null], "600 K": [-207, -52, 56, null], "900 K": [-271, -97, 28, null]}, "seebeck_coefficient_by_axis_microvolt_per_K": {"a": {"300 K": [-179, -58, -74, null], "600 K": [-276, -129, -132, null], "900 K": [-387, -232, -186, null]}, "b": {"300 K": [-179, -57, -73, null], "600 K": [-276, -128, -130, null], "900 K": [-385, -230, -184, null]}, "c": {"300 K": [-180, -57, -73, null], "600 K": [-276, -127, -128, null], "900 K": [-382, -225, -177, null]}}, "conductivity_over_relaxation_time_1e18_per_ohm_m_s": {"300 K": [0.32, 2.6, 14, null], "600 K": [0.28, 2.3, 14, null], "900 K": [0.22, 1.9, 12, null]}, "conductivity_over_relaxation_time_by_axis_1e18_per_ohm_m_s": {"a": {"300 K": [0.32, 2.6, 15, null], "600 K": [0.28, 2.4, 14, null], "900 K": [0.22, 1.9, 13, null]}, "b": {"300 K": [0.32, 2.6, 15, null], "600 K": [0.28, 2.4, 14, null], "900 K": [0.22, 2.0, 13, null]}, "c": {"300 K": [0.3, 2.5, 13, null], "600 K": [0.27, 2.2, 13, null], "900 K": [0.21, 1.8, 11, null]}}, "undoped_seebeck_coefficient_microvolt_per_K": {"600 K": -627, "900 K": -378}, "undoped_seebeck_coefficient_with_scattering_by_density_of_states_microvolt_per_K": {"600 K": -944, "900 K": -625}, "undoped_seebeck_coefficient_by_axis_microvolt_per_K": {"a": {"600 K": -627, "900 K": -381}, "b": {"600 K": -621, "900 K": -375}, "c": {"600 K": -632, "900 K": -378}}, "undoped_conductivity_over_relaxation_time_1e18_per_ohm_m_s": {"600 K": 4.8e-05, "900 K": 0.0037}, "undoped_conductivity_over_relaxation_time_by_axis_1e18_per_ohm_m_s": {"a": {"600 K": 4.8e-05, "900 K": 0.0038}, "b": {"600 K": 4.9e-05, "900 K": 0.0038}, "c": {"600 K": 4.5e-05, "900 K": 0.0035}}, "undoped_carriers_of_each_sign_per_cm3": {"600 K": 140000000000000.0, "900 K": 1.3e+16}, "fermi_level_above_the_conduction_band_bottom_eV": {"300 K": [0.03, 0.18, 0.43, null], "600 K": [-0.02, 0.16, 0.4, null], "900 K": [-0.11, 0.09, 0.34, null]}, "conductivity_mass_in_electron_masses": {"300 K": [0.089, 0.11, 0.2, null], "600 K": [0.1, 0.12, 0.21, null], "900 K": [0.13, 0.15, 0.23, null]}, "seebeck_mass_in_electron_masses": {"300 K": [0.08, 0.09, 0.54, null], "600 K": [0.09, 0.11, 0.54, null], "900 K": [0.14, 0.19, 0.59, null]}, "highest_power_factor_over_relaxation_time_1e10_W_per_m_K2_s": {"300 K": 11, "600 K": 39, "900 K": 76}, "doping_at_that_power_factor_per_cm3": {"300 K": 2e+20, "600 K": 3e+20, "900 K": 4e+20}, "seebeck_coefficient_at_that_power_factor_microvolt_per_K": {"300 K": -64, "600 K": -112, "900 K": -144}, "with_a_coefficient_of_at_least_100_microvolt_per_K": {"highest_power_factor_over_relaxation_time_1e10_W_per_m_K2_s": {"300 K": 1.1}, "doping_at_that_power_factor_per_cm3": {"300 K": 2e+18}, "seebeck_coefficient_at_that_power_factor_microvolt_per_K": {"300 K": -128}}, "gap_of_these_bands_eV": 1.13}, "ground_state": {"method": "r²SCAN", "program": "dft", "energy_above_hull_meV_per_atom": 5, "magnetic_order": "none"}, "notes_on_the_results": {"notes": ["The bands are r²SCAN's, corrected by a fit to HSE06's own levels at 54 k-points. Near the edges the fit misses a point that is left out of it by about 2 meV, on average.", "The bands have a gap of 1.13 eV, against a gap of 0.70 eV in r²SCAN with spin–orbit coupling.", "Within 0.3 eV of their bottom, the conduction bands have minima at Γ (one valley).", "The undoped values hang on the gap, and the coefficient above all on the assumption that electrons and holes have the same relaxation time. At 600 and 900 K they hold only for a perfect crystal, since a real one's defects can outnumber so few carriers. At 600 K the coefficient can be tens of μV/K off, since the sums count no state over 18 kT from the Fermi level. At 300 K the gap is too wide for the sums to give them.", "A null Seebeck coefficient at one doping is where the Fermi level would lie over 0.5 eV beyond the gap, which wasn't calculated.", "The highest power factor is sought among the dopings of 10¹⁷ to 10²¹ per cm³ that give the coefficient the carriers' own sign, and leave the Fermi level within 0.5 eV of the gap. At 300, 600 and 900 K it is still rising at one of those limits. At 300 K its coefficient is under 100 μV/K in size, so the carriers' own conduction of heat would leave a poor thermoelectric.", "The remaining notes are on the crystal's structure and ground state.", "At its size, the gap in r²SCAN is typically 20 to 40% too narrow, by our tests, and can be under half the real one."]}, "run_times": {"this_property": ["r²SCAN+SOC single point with band energies, 6 runs (8 atoms, 96 k-points): from 9 s (bands at 6 k-points) to 49 s (bands at 137 k-points) on 16 vCPUs (AMD EPYC), summing to 2.6 min.", "Gaussian-process model of a hybrid's correction to the bands, 3 runs: 1 to 2 s each on 4 vCPUs (AMD EPYC), summing to 5 s.", "HSE06+SOC single point with band energies, 2 runs (8 atoms, 16 k-points, light settings): 2.8 min (bands at 20 k-points) and 4.0 min (bands at 28 k-points) on 16 vCPUs (AMD EPYC).", "BoltzTraP2, band interpolation and Boltzmann transport (8 atoms, 14 bands, 279 irreducible k-points): 12 s on 4 vCPUs (AMD EPYC).", "BoltzTraP2, band interpolation and search for valleys (8 atoms, 14 bands, 279 irreducible k-points): 10 s on 4 vCPUs (AMD EPYC).", "Together these used 2.5 vCPU-hours."]}}